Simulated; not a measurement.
{"step": "As–H → bare As + H in a nearby bond", "site": "a dangling bond on As, backed by three Ga", "place": "1.2 Å into the GaAs from interface 2, the lower (110) face of GaAs under HfO₂", "stack": "HfO₂ on GaAs(110)", "series": ["H that leaves one passivated site, to end in a nearby bond (at H110, a dangling bond on As, backed by three Ga) in a stack of HfO₂ on GaAs(110), by the charge", "the step X–H → bare X + H in a nearby bond (X is the site's own atom), at the dangling bonds in a stack of HfO₂ on GaAs(110)"], "model": "The clean cell has 217 atoms and is 11.3 × 12.0 Å in the plane. It repeats 16 Å of GaAs and 11 Å of amorphous HfO₂, with no vacuum. The cell is a periodic stack of 16 Å of GaAs(110), at its own r²SCAN lattice in the plane, and 11 Å of amorphous HfO₂, of about 9.7 g/cm³. The channel's two faces have 10 As–Hf, 10 Ga–O, 2 Ga–H and 2 As–H bonds. The film has just enough oxygen to close every shell. The learned potentials NEP89 and PET-MAD melted the film and cooled it over about 160 ps, with restraints that kept the faces' chosen bonds, the layers and a small dipole, and kept it from crystallising. It was chosen from several such quenches for a clean gap and a weak field in the channel, in r²SCAN. r²SCAN made and undid 12 defects in it, to let it settle, and relaxed its atoms and its period. A real interface has many local structures, and this is only one model. Its faces' As was allowed to bond to the film's metal but not to O, which sets a large dipole. One As atom there is threefold. In HSE06 the film's bands, and probably its defects' levels with them, lie 1.1 eV lower against the channel than on a cation-terminated (001) face, and the barrier for electrons is 1.0 eV in place of 2.1.", "method": "Plane-wave PAW DFT in our DFT code, with waves that fade out about a cutoff of 510 eV and end at 561, the one k-point (¼, ¼, ¼) and 0.01 eV of Gaussian smearing. A model of springs sketched routes for this step, with its possible partners and the sides from which they meet. A learned potential followed those, and proposed 4 routes. The meta-GGA r²SCAN took a single point at each one's top, and relaxed the ends of each, with all atoms free in a fixed lattice. It ran a climbing-image nudged elastic band of five inner images on 1 of them. The screened hybrid HSE06 then relaxed that route's ends and band again. The values in the double range-separated hybrid HISS are single points on HSE06's structures. The values in the GGA RPBE are single points on r²SCAN's structures. The periodic images of each stage's fitted dipole are removed by this study's own model of layered dielectrics. Every functional's start, top and end were solved with a search for lower electronic states. This is one step at one site of one model, and another mechanism can be lower. The energies have no vibrations, tunnelling or temperature.", "known_errors": "Against 10 measured activation energies of H₂'s reaction with dangling bonds and of the H's loss, with zero-point terms, HSE06 was 0.35 eV off on average (16% of their size). That missed our marks, but beat predicting no change between like cases. The others' mean misses were: HISS 0.36 eV (17%), r²SCAN 0.39 eV (18%). At the Si and Ge of a channel, its barriers counted from H₂ in the gas were on average 0.33 eV too low (21%), and its energies to free an H atom 0.48 eV too high (18%). Some of the measured barriers count from H₂ dissolved in the oxide, which could move that first error by 0.1 eV (6%) either way. Those are all in Si, SiGe, SiC or SiO₂, and no other material's, passivant's or step's energy was checked. In 162 cases drawn at random, a wider search from another seed found a top over 0.1 eV lower in r²SCAN for 11, by up to 1.05 eV (65% of its barrier). In 124 cases, VASP's r²SCAN barrier on the same structures differed by 0.01 eV on average (0.9%).", "notes": ["In HSE06 and r²SCAN H218 ends on As9 alone, and not midway in a bond."], "conventions": "The reaction energy is the end's less the start's. Each is this route's own local minimum, with the reactants or the products side by side, and their lowest form can lie well under it. Atoms keep their numbers in the clean stack, but for added ones and the site's own H, which follow those, and z runs across the layers. Each near atom is given in one periodic image, so a bond may cross the cell's edge. An IAO charge is an atom's charge in our DFT code's intrinsic atomic orbitals.", "bonds_in_HSE06": {"broken": ["As12–H218"], "formed": ["As9–H218"]}, "barrier_eV": {"HSE06": 1.44, "HISS": 1.66, "r²SCAN": 1.37, "RPBE": 1.21}, "reverse_barrier_eV": {"HSE06": 1.45, "HISS": 1.66, "r²SCAN": 1.38, "RPBE": 1.21}, "reaction_energy_eV": {"HSE06": -0.01, "HISS": -0.01, "r²SCAN": -0.01, "RPBE": 0.0}, "agreement_of_the_functionals": {"spread_of_the_barrier": "0.45 eV, or 31% of HSE06's barrier", "all_give_the_reaction_energy_one_sign": true}, "paths": {"HSE06": {"distance_along_it_angstrom": [0.0, 0.69, 1.47, 2.16, 2.9, 3.49, 4.22], "uncorrected_energy_eV": [0.0, 0.13, 0.73, 1.44, 0.64, 0.16, -0.01], "lengths_angstrom": {"As9–H218": [3.96, 3.38, 2.65, 1.92, 1.55, 1.52, 1.51], "Ga10–H218": [3.26, 3.01, 2.69, 2.5, 2.72, 3.0, 3.3], "As12–H218": [1.5, 1.5, 1.55, 1.89, 2.66, 3.24, 3.84]}}, "r²SCAN": {"distance_along_it_angstrom": [0.0, 0.67, 1.44, 2.12, 2.76, 3.47, 4.19], "uncorrected_energy_eV": [0.0, 0.12, 0.71, 1.37, 0.73, 0.15, -0.01], "lengths_angstrom": {"As9–H218": [3.92, 3.38, 2.65, 1.93, 1.56, 1.52, 1.51], "Ga10–H218": [3.24, 3.01, 2.69, 2.5, 2.69, 3.01, 3.3], "As12–H218": [1.5, 1.5, 1.55, 1.9, 2.58, 3.26, 3.85]}}}, "hydrogen's_vibrations_in_r²SCAN": {"moving_atoms_with_all_others_held": ["H218"], "harmonic_modes_per_cm": {"start": [526, 566, 2248], "top": ["996i", 677, 943], "end": [561, 570, 2166]}, "zero_point_energy_to_add_eV": {"barrier": {"H": -0.107, "D": -0.075}, "reverse_barrier": {"H": -0.104, "D": -0.074}, "reaction_energy": {"H": -0.003, "D": -0.002}}}, "rates": {"about": "Estimates as (kT/h) exp(−barrier/kT), with any zero-point term above, and with no entropy or tunnelling. They are for atoms that already lie as at that end, so the supply of a reactant isn't in them. A barrier under 0.15 eV has none, nor has a path with no top between its ends, or an end that is held or that lies over a dip. The isotope ratio is from the harmonic partition functions of the modes above. An error of 0.1 eV is a factor of 18 at 125 °C, and of 6 at 400 °C.", "forward at 125 °C": {"log10_per_second": {"HSE06": -4.0, "HISS": -6.7, "r²SCAN": -3.1, "RPBE": -1.0}, "spread_in_decades": 5.7, "rate_over_that_with_D_for_every_moving_H": 2.8}, "forward at 400 °C": {"log10_per_second": {"HSE06": 3.2, "HISS": 1.5, "r²SCAN": 3.7, "RPBE": 4.9}, "spread_in_decades": 3.4, "rate_over_that_with_D_for_every_moving_H": 1.9}, "reverse at 125 °C": {"log10_per_second": {"HSE06": -4.1, "HISS": -6.8, "r²SCAN": -3.2, "RPBE": -1.1}, "spread_in_decades": 5.7, "rate_over_that_with_D_for_every_moving_H": 2.7}, "reverse at 400 °C": {"log10_per_second": {"HSE06": 3.1, "HISS": 1.5, "r²SCAN": 3.6, "RPBE": 4.9}, "spread_in_decades": 3.4, "rate_over_that_with_D_for_every_moving_H": 1.9}}, "electrons_in_HSE06": {"gap of GaAs, eV": 1.25, "start": {"iao_charges": {"H218": 0.04, "As12": -0.05, "As9": -0.23, "Ga10": 0.3}}, "top": {"iao_charges": {"H218": 0.05, "As12": -0.19, "As9": -0.19, "Ga10": 0.3}, "localised orbitals over the valence edge of GaAs": [{"eV": 1.53, "spin": "both", "filling": 0.0, "largest_shares": {"Ga8": 0.12, "H218": 0.12, "Ga11": 0.11, "As9": 0.09}}]}, "end": {"iao_charges": {"H218": 0.01, "As12": -0.24, "As9": -0.01, "Ga10": 0.3}}}, "ends_in_HSE06": {"start": [{"atom": "H218", "bonds_angstrom": {"As12": 1.497}}, {"atom": "As12", "bonds_angstrom": {"H218": 1.497, "Ga11": 2.451, "Ga10": 2.472, "Ga21": 2.473}, "bond_angles_degrees": [101.5, 104.5, 107.2, 107.7, 116.2, 117.9]}, {"atom": "As9", "bonds_angstrom": {"Ga8": 2.453, "Ga10": 2.458, "Ga19": 2.508}, "bond_angles_degrees": [99.3, 99.9, 107.8]}, {"atom": "Ga10", "bonds_angstrom": {"O108": 1.987, "As22": 2.434, "As9": 2.458, "As12": 2.472}, "bond_angles_degrees": [100.6, 101.2, 103.5, 104.0, 120.2, 123.3]}], "end": [{"atom": "H218", "bonds_angstrom": {"As9": 1.511}}, {"atom": "As12", "bonds_angstrom": {"Ga10": 2.395, "Ga11": 2.432, "Ga21": 2.47}, "bond_angles_degrees": [96.2, 101.9, 103.7]}, {"atom": "As9", "bonds_angstrom": {"H218": 1.511, "Ga8": 2.47, "Ga19": 2.534, "Ga10": 2.546}, "bond_angles_degrees": [101.6, 106.1, 107.0, 108.0, 108.4, 123.6]}, {"atom": "Ga10", "bonds_angstrom": {"O108": 1.974, "As12": 2.395, "As22": 2.413, "As9": 2.546}, "bond_angles_degrees": [103.2, 104.8, 105.2, 105.9, 116.5, 122.1]}]}, "near_atoms_in_HSE06_angstrom": {"start": {"H218": [-0.19, -1.92, -0.15], "As12": [0.71, -1.87, 1.05], "As9": [0.42, 1.95, 0.4], "Ga10": [2.07, 0.19, 0.87], "O138": [-1.07, -0.16, -2.8], "O105": [-3.2, -0.45, -0.79], "Ga19": [-0.78, 2.03, 2.6], "Ga21": [-0.93, -1.94, 2.9], "O108": [3.39, -0.34, -0.51], "O161": [-0.92, -3.15, -1.55], "Hf198": [-0.81, -2.12, -3.19], "O153": [-2.02, 2.21, -2.62], "Hf113": [-0.36, 1.51, -3.7], "O186": [1.3, 2.4, -3.06], "Ga11": [1.88, -4.02, 1.03], "Ga8": [1.58, 4.11, 0.51], "As22": [3.33, 0.07, 2.95], "H104": [-2.73, 3.87, -0.32], "Hf152": [4.12, -2.19, -1.02], "Hf127": [4.69, 0.9, -1.71], "O109": [3.12, -3.99, -0.54], "As32": [0.48, -1.98, 4.9], "O132": [-0.69, 4.79, -2.09], "O107": [2.2, 4.63, -1.32], "Hf170": [-0.8, -5.09, -1.91], "As20": [3.19, 4.02, 2.59], "Ga13": [4.73, 2.07, 2.8]}, "top, those over 0.1 Å from the start": {"H218": [0.0, 0.0, 0.0], "As12": [0.54, -1.66, 0.72], "As9": [0.56, 1.75, 0.58], "Ga10": [2.25, 0.02, 1.07], "Ga21": [-0.84, -1.89, 2.76], "Ga11": [1.77, -3.88, 0.91], "As22": [3.47, 0.06, 3.1]}, "end, those over 0.1 Å from the start": {"H218": [-0.28, 1.79, -0.36], "As12": [0.49, -1.86, 0.57], "As9": [0.68, 2.0, 0.79], "Ga10": [2.09, -0.11, 0.93], "Ga19": [-0.9, 2.04, 2.77], "Ga21": [-0.78, -1.93, 2.68], "O161": [-1.08, -3.18, -1.57], "Ga11": [1.82, -3.85, 0.99], "Ga8": [1.63, 4.27, 0.53]}}, "run_times": ["r²SCAN relaxation in our DFT code (217 atoms): 143 s on 16 vCPUs (AMD EPYC).", "r²SCAN single point with a search for lower states in our DFT code, 4 runs (217 atoms): 282 to 669 s each on 32 vCPUs (AMD EPYC, Intel Xeon).", "sketches of the reaction's routes from a model of springs, 2 runs: 3 to 6 s each on 2 vCPUs (AMD EPYC).", "searches for saddles and their ends with a learned potential, and not DFT, 2 runs (217 atoms): 24 to 25 s each on one shared H100.", "r²SCAN single point in our DFT code, 11 runs (217 atoms): 92 to 210 s each on 16 vCPUs (AMD EPYC, Intel Xeon, Intel Xeon 6975P-C).", "r²SCAN relaxation of a reaction's end in our DFT code, 24 runs (217 atoms): 132 to 590 s each on 16 vCPUs (AMD EPYC, AMD EPYC 9755, Intel Xeon).", "r²SCAN elastic band in our DFT code, 3 runs (217 atoms): 578 to 3,425 s each on 32 vCPUs (AMD EPYC, Intel Xeon).", "HSE06 relaxation in our DFT code (217 atoms): 416 s on 32 vCPUs (AMD EPYC).", "HSE06 single point with a search for lower states in our DFT code, 4 runs (217 atoms): 72 to 74 s each on one H100.", "HSE06 relaxation of a reaction's end in our DFT code, 2 runs (217 atoms): 299 to 583 s each on 32 vCPUs (AMD EPYC, Intel Xeon).", "HSE06 elastic band in our DFT code (217 atoms): 135 s on one H100.", "HISS single point with a search for lower states in our DFT code, 3 runs (217 atoms): 93 to 106 s each on one H100.", "HISS single point with a search for lower states in our DFT code (217 atoms): 97 s on one H200.", "RPBE single point with a search for lower states in our DFT code, 4 runs (217 atoms): 104 to 167 s each on 32 vCPUs (AMD EPYC).", "r²SCAN displacements of hydrogen in our DFT code, 3 runs (217 atoms): 417 to 1,253 s each on 16 vCPUs (AMD EPYC, Intel Xeon).", "search of the reaction's routes with the learned potential PET-MAD (217 atoms): 519 s on 16 vCPUs (AMD EPYC)."]}